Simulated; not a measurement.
{"formula": "NaVWO6", "space_group": "Cm", "property": "band gap", "method": {"name": "HSE06, without phonons or spin–orbit coupling, but for the values that name the coupling", "program": "dft"}, "notes": ["The change that spin–orbit coupling makes to the gap is from HSE06 made self-consistent with it.", "Coordinates of k are in the reciprocal axes of the conventional cell."], "values": {"band_gap_eV": 4.49, "gap_type": "direct", "valence_top_at": "zone-boundary point k = (0.5, 0.5, −0.5)", "conduction_bottom_at": "zone-boundary point k = (0.5, 0.5, −0.5)", "least_direct_gap_eV": 4.49, "band_gap_with_spin_orbit_eV": 4.48, "gap_type_with_spin_orbit": "indirect, but nearly direct", "least_direct_gap_with_spin_orbit_eV": 4.5}, "structure": {"cell": {"a": 9.437, "b": 3.667, "c": 7.224, "beta": 112.26}, "sites": [["Na", "2a", 0, 0, 0], ["V", "2a", 0.1894, 0, 0.6539], ["W", "2a", 0.8241, 0, 0.3832], ["O", "2a", 0.0248, 0, 0.6902], ["O", "2a", 0.3166, 0, 0.4574], ["O", "2a", 0.3223, 0, 0.8743], ["O", "2a", 0.674, 0, 0.1527], ["O", "2a", 0.703, 0, 0.5775], ["O", "2a", 0.984, 0, 0.3159]], "relaxed_in": "r²SCAN", "starting_structure": "a calculated one from the Alexandria database"}, "ground_state": {"method": "r²SCAN", "program": "dft", "energy_above_hull_meV_per_atom": 14, "band_gap_eV": 3.26, "band_gap_with_spin_orbit_eV": 3.24, "magnetic_order": "none"}, "notes_on_the_results": {"notes": ["The conduction bands are as low at a point near k = (0.8, 0.4, 0.2), to within 0.01 eV."], "on_the_method": {"known_error": "In our tests on 35 oxides of early transition metals to which it gave over 4 eV, HSE06's gap was always wider than the measured one, mostly an edge of absorption, by 1.0 eV on average."}}, "run_times": {"this_property": ["HSE06 single point with band energies, 2 runs (9 atoms): 6 s (30 k-points, bands at 4 k-points) and 7 s (50 k-points, bands at 6 k-points) on 16 vCPUs (AMD EPYC).", "HSE06+SOC single point with band energies (9 atoms, 30 k-points, bands at 4 k-points): 28 s on 16 vCPUs (AMD EPYC).", "Together these used 11 vCPU-minutes."]}}